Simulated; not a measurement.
{"formula": "KPuBr4", "space_group": "C2/m", "property": "magnetic ordering temperature, exchange couplings and magnons", "method": {"name": "r²SCAN+rVV10 fit to collinear orders' energies, with a classical Monte Carlo", "program": "The DFT code and UppASD 6.0.2", "known_error": "Our tests had too few crystals with such spins to give its error."}, "notes": ["These values belong to the calculated collinear order, which may well not be the real one, and another order would have others.", "The couplings are from the energies of collinear orders, with the relaxed crystal held. 18 runs were made, in cells of up to 24 atoms. The k-meshes have 24 to 60 points.", "The Curie–Weiss temperature is much rougher than an ordering temperature, and can have the wrong sign where couplings compete.", "With the same couplings, quantum spins S would have mean-field and Curie–Weiss temperatures (S + 1)/S times as large as these classical ones.", "The remaining notes are on the crystal's structure and ground state.", "A partly filled 5f shell has several states in r²SCAN, and a calculation can end in one that is up to 0.1 eV per atom above the lowest, with another gap and another ranking of the magnetic orders.", "r²SCAN puts the filled 5f levels of plutonium too high and the empty ones too low, so the real gap may be much wider than r²SCAN's, as it was by 1.5 to 2 eV in our tests of three dioxides.", "r²SCAN+rVV10 can choose the wrong magnetic order, or give one to a crystal that really has none."], "caution": "The crystal's structure or ground state is in some doubt; see the notes after the results.", "structure": {"cell": {"a": 11.889, "b": 4.52, "c": 8.29, "beta": 104.87}, "sites": [["K", "2a", 0, 0, 0], ["Pu", "2d", 0, 0.5, 0.5], ["Br", "4i", 0.1272, 0, 0.4078], ["Br", "4i", 0.3662, 0, 0.1653]], "relaxed_in": "r²SCAN+rVV10", "starting_structure": "a calculated one from the Alexandria database"}, "values": {"curie_temperature_K": null}, "ground_state": {"method": "r²SCAN+rVV10", "program": "dft", "energy_above_hull_meV_per_atom": 71, "magnetic_order": "ferromagnetic", "kind_of_order_is_decided_in_this_method": false}, "notes_on_the_results": {"notes": ["Because of the f moments of Pu, none of the figures below is given as a value.", "They are fitted to E = −Σ J e·e over pairs of unit vectors, so a positive J favours parallel spins. There are 6 couplings, out to 9.2 Å, which take in those of longer bonds. Of the couplings, 2 are too small to tell from none, and taken as none. The fit misses the energies by 0.01 meV per spin, where those energies span 0.66 meV per spin. The spins are Pu 5.0 μB, by the orders' net moments. Spin–orbit coupling is left out, and the functional describes the f moments of Pu badly, so what follows may be far from the truth.", "The chief couplings in meV, each with the first atom's number of such neighbours: Pu–Pu +0.11 (4 at 6.36 Å), +0.03 (4 at 9.02 Å), +0.01 (2 at 9.04 Å), +0.02 (4 at 9.16 Å).", "All of one atom's couplings add up to: Pu +0.68 meV.", "In the model this order is stable against every small turn, so no spiral, canting or other order lies lower.", "In a classical Monte Carlo (UppASD) it orders at 2.0 K, against 2.6 K in mean field. The Curie–Weiss temperature is +2.6 K for these classical spins.", "Magnons, by UppASD's linear spin-wave theory without anisotropy: their band is 0.53 meV wide, and the stiffness D of ħω = Dq² is 2.0 meV Å², the geometric mean of three principal values that run from 0.87 to 4.4. That is an exchange stiffness A of 0.02 pJ/m.", "The remaining notes are on the crystal's structure and ground state.", "The ground state's moments on plutonium are the spins alone, without the orbital moments that spin–orbit coupling brings. The real moments on plutonium, and their order, may be quite different, or they may vanish.", "The magnetic order is undecided, since the lowest states are too close to rank with confidence."]}, "run_times": {"this_property": ["r²SCAN+rVV10 single point, 18 runs (spin-polarised): from 34 s (12 atoms, 60 k-points) to 3.8 min (24 atoms, 30 k-points) on 16 vCPUs, summing to 27 min.", "UppASD, classical Heisenberg Monte Carlo temperature scan with the model's ground state and spin waves (1 spin and 7 couplings per cell, supercells of some thousands of spins): 25 s on 16 vCPUs (AMD EPYC).", "Together these used 7.2 vCPU-hours."]}}